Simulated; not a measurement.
{"formula": "BaBi2B4O10", "space_group": "P2_1/c", "property": "infrared spectrum", "method": {"name": "r²SCAN, from the harmonic vibrations at Γ and the Born charges", "program": "dft", "known_error": "In our tests of r²SCAN on 200 measured infrared and Raman lines of 41 crystals, half of the frequencies were within 1.6% and nine in ten within 7%, soft ones worst, but no intensity was compared with a measurement."}, "notes": ["By symmetry, the optical modes are 51Ag + 51Bg, seen in Raman spectra alone; and 50Au + 49Bu, seen in infrared spectra alone.", "Only a few kinds of bond are examined in naming a mode's motion, so it may also stretch others.", "The lines are at their harmonic, transverse frequencies. Stability away from Γ wasn't calculated. Intensities are areas, averaged over directions and for a mole of the formula as it's written. A relative one has the largest as 100, and is null where symmetry forbids the line. Brackets give the direction of the field that is absorbed. Only the main shares of the kinetic energy are given.", "The values leave out spin–orbit coupling.", "The remaining notes are on the crystal's structure and ground state.", "With spin–orbit coupling a gap in r²SCAN is usually too narrow, so it needn't be nearer the real one than the gap without."], "caution": "Some of these results are doubtful; see the notes after them.", "values": {"infrared_active_lines": 99, "strongest_line_cm-1": 883, "its_intensity_km_per_mol": 1289, "total_intensity_km_per_mol": 16520, "highest_polar_longitudinal_frequency_cm-1": 1392, "lines": [{"frequency_cm-1": 40, "symmetry": "Ag", "relative_intensity": null, "raman_active": true, "kinetic_energy": "Bi 66%, O 18%"}, {"frequency_cm-1": 46, "symmetry": "Bg", "relative_intensity": null, "raman_active": true, "kinetic_energy": "Bi 62%, O 18%"}, {"frequency_cm-1": 56, "symmetry": "Au (∥ b)", "relative_intensity": 1, "raman_active": false, "kinetic_energy": "Bi 91%"}, {"frequency_cm-1": 60, "symmetry": "Bg", "relative_intensity": null, "raman_active": true, "kinetic_energy": "Bi 79%"}, {"frequency_cm-1": 62, "symmetry": "Ag", "relative_intensity": null, "raman_active": true, "kinetic_energy": "Bi 87%"}, {"frequency_cm-1": 63, "symmetry": "Bu (⊥ b)", "relative_intensity": 0, "raman_active": false, "kinetic_energy": "Bi 86%"}, {"frequency_cm-1": 72, "symmetry": "Bg", "relative_intensity": null, "raman_active": true, "kinetic_energy": "Bi 95%"}, {"frequency_cm-1": 74, "symmetry": "Au (∥ b)", "relative_intensity": 0, "raman_active": false, "kinetic_energy": "Bi 79%, Ba 17%"}, {"frequency_cm-1": 75, "symmetry": "Bu (⊥ b)", "relative_intensity": 0, "raman_active": false, "kinetic_energy": "Bi 80%"}, {"frequency_cm-1": 81, "symmetry": "Ag", "relative_intensity": null, "raman_active": true, "kinetic_energy": "Ba 50%, Bi 45%"}, {"frequency_cm-1": 87, "symmetry": "Bg", "relative_intensity": null, "raman_active": true, "kinetic_energy": "Bi 82%"}, {"frequency_cm-1": 87, "symmetry": "Ag", "relative_intensity": null, "raman_active": true, "kinetic_energy": "Ba 48%, Bi 45%"}, {"frequency_cm-1": 88, "symmetry": "Bg", "relative_intensity": null, "raman_active": true, "kinetic_energy": "Ba 78%"}, {"frequency_cm-1": 89, "symmetry": "Au (∥ b)", "relative_intensity": 0, "raman_active": false, "kinetic_energy": "Bi 47%, Ba 44%"}, {"frequency_cm-1": 89, "symmetry": "Bu (⊥ b)", "relative_intensity": 1, "raman_active": false, "kinetic_energy": "Ba 68%, Bi 22%"}, {"frequency_cm-1": 95, "symmetry": "Bu (⊥ b)", "relative_intensity": 2, "raman_active": false, "kinetic_energy": "Bi 69%"}, {"frequency_cm-1": 95, "symmetry": "Au (∥ b)", "relative_intensity": 0, "raman_active": false, "kinetic_energy": "Ba 62%, Bi 30%"}, {"frequency_cm-1": 96, "symmetry": "Ag", "relative_intensity": null, "raman_active": true, "kinetic_energy": "Ba 52%, Bi 45%"}, {"frequency_cm-1": 97, "symmetry": "Bg", "relative_intensity": null, "raman_active": true, "kinetic_energy": "Ba 74%, Bi 18%"}, {"frequency_cm-1": 100, "symmetry": "Ag", "relative_intensity": null, "raman_active": true, "kinetic_energy": "Bi 53%, Ba 34%"}, {"frequency_cm-1": 101, "symmetry": "Au (∥ b)", "relative_intensity": 0, "raman_active": false, "kinetic_energy": "Ba 62%, Bi 34%"}, {"frequency_cm-1": 102, "symmetry": "Bu (⊥ b)", "relative_intensity": 1, "raman_active": false, "kinetic_energy": "Ba 69%, Bi 25%"}, {"frequency_cm-1": 103, "symmetry": "Au (∥ b)", "relative_intensity": 0, "raman_active": false, "kinetic_energy": "Bi 79%, Ba 16%"}, {"frequency_cm-1": 107, "symmetry": "Au (∥ b)", "relative_intensity": 2, "raman_active": false, "kinetic_energy": "Ba 46%, Bi 42%"}, {"frequency_cm-1": 111, "symmetry": "Ag", "relative_intensity": null, "raman_active": true, "kinetic_energy": "Ba 56%, Bi 39%"}, {"frequency_cm-1": 113, "symmetry": "Bg", "relative_intensity": null, "raman_active": true, "kinetic_energy": "Ba 57%, Bi 21%, O 18%"}, {"frequency_cm-1": 113, "symmetry": "Bu (⊥ b)", "relative_intensity": 6, "raman_active": false, "kinetic_energy": "Ba 69%, Bi 25%"}, {"frequency_cm-1": 118, "symmetry": "Ag", "relative_intensity": null, "raman_active": true, "kinetic_energy": "Bi 76%"}, {"frequency_cm-1": 121, "symmetry": "Bg", "relative_intensity": null, "raman_active": true, "kinetic_energy": "Bi 55%, Ba 37%"}, {"frequency_cm-1": 130, "symmetry": "Bu (⊥ b)", "relative_intensity": 1, "raman_active": false, "kinetic_energy": "Bi 88%"}, {"frequency_cm-1": 133, "symmetry": "Ag", "relative_intensity": null, "raman_active": true, "kinetic_energy": "O 39%, Bi 38%, Ba 15%"}, {"frequency_cm-1": 134, "symmetry": "Bg", "relative_intensity": null, "raman_active": true, "kinetic_energy": "Bi 94%"}, {"frequency_cm-1": 136, "symmetry": "Ag", "relative_intensity": null, "raman_active": true, "kinetic_energy": "Bi 49%, O 41%"}, {"frequency_cm-1": 136, "symmetry": "Au (∥ b)", "relative_intensity": 9, "raman_active": false, "kinetic_energy": "Bi 67%, O 18%"}, {"frequency_cm-1": 141, "symmetry": "Bu (⊥ b)", "relative_intensity": 34, "raman_active": false, "kinetic_energy": "O 59%, Bi 18%"}, {"frequency_cm-1": 145, "symmetry": "Bg", "relative_intensity": null, "raman_active": true, "kinetic_energy": "O 78%"}, {"frequency_cm-1": 150, "symmetry": "Au (∥ b)", "relative_intensity": 16, "raman_active": false, "kinetic_energy": "O 66%"}, {"frequency_cm-1": 160, "symmetry": "Bg", "relative_intensity": null, "raman_active": true, "kinetic_energy": "O 75%"}, {"frequency_cm-1": 161, "symmetry": "Bu (⊥ b)", "relative_intensity": 7, "raman_active": false, "kinetic_energy": "O 71%, Bi 18%"}, {"frequency_cm-1": 165, "symmetry": "Au (∥ b)", "relative_intensity": 6, "raman_active": false, "kinetic_energy": "O 80%"}, {"frequency_cm-1": 166, "symmetry": "Ag", "relative_intensity": null, "raman_active": true, "kinetic_energy": "O 77%"}, {"frequency_cm-1": 171, "symmetry": "Ag", "relative_intensity": null, "raman_active": true, "kinetic_energy": "O 79%"}, {"frequency_cm-1": 175, "symmetry": "Bg", "relative_intensity": null, "raman_active": true, "kinetic_energy": "O 89%"}, {"frequency_cm-1": 177, "symmetry": "Bu (⊥ b)", "relative_intensity": 24, "raman_active": false, "kinetic_energy": "O 68%, Bi 20%"}, {"frequency_cm-1": 180, "symmetry": "Au (∥ b)", "relative_intensity": 0, "raman_active": false, "kinetic_energy": "O 76%"}, {"frequency_cm-1": 189, "symmetry": "Ag", "relative_intensity": null, "raman_active": true, "kinetic_energy": "O 85%"}, {"frequency_cm-1": 192, "symmetry": "Ag", "relative_intensity": null, "raman_active": true, "kinetic_energy": "O 76%"}, {"frequency_cm-1": 195, "symmetry": "Bg", "relative_intensity": null, "raman_active": true, "kinetic_energy": "O 61%, Bi 24%"}, {"frequency_cm-1": 196, "symmetry": "Au (∥ b)", "relative_intensity": 15, "raman_active": false, "kinetic_energy": "O 76%, Bi 15%"}, {"frequency_cm-1": 198, "symmetry": "Bu (⊥ b)", "relative_intensity": 21, "raman_active": false, "kinetic_energy": "O 81%"}, {"frequency_cm-1": 201, "symmetry": "Bu (⊥ b)", "relative_intensity": 8, "raman_active": false, "kinetic_energy": "O 91%"}, {"frequency_cm-1": 212, "symmetry": "Au (∥ b)", "relative_intensity": 2, "raman_active": false, "kinetic_energy": "O 86%"}, {"frequency_cm-1": 212, "symmetry": "Bg", "relative_intensity": null, "raman_active": true, "kinetic_energy": "O 80%"}, {"frequency_cm-1": 215, "symmetry": "Bu (⊥ b)", "relative_intensity": 5, "raman_active": false, "kinetic_energy": "O 80%"}, {"frequency_cm-1": 229, "symmetry": "Bg", "relative_intensity": null, "raman_active": true, "kinetic_energy": "O 80%"}, {"frequency_cm-1": 241, "symmetry": "Bg", "relative_intensity": null, "raman_active": true, "kinetic_energy": "O 88%"}, {"frequency_cm-1": 244, "symmetry": "Bu (⊥ b)", "relative_intensity": 2, "raman_active": false, "kinetic_energy": "O 87%"}, {"frequency_cm-1": 244, "symmetry": "Au (∥ b)", "relative_intensity": 2, "raman_active": false, "kinetic_energy": "O 81%"}, {"frequency_cm-1": 245, "symmetry": "Ag", "relative_intensity": null, "raman_active": true, "kinetic_energy": "O 83%"}, {"frequency_cm-1": 263, "symmetry": "Au (∥ b)", "relative_intensity": 10, "raman_active": false, "kinetic_energy": "O 90%"}, {"frequency_cm-1": 266, "symmetry": "Ag", "relative_intensity": null, "raman_active": true, "kinetic_energy": "O 88%"}, {"frequency_cm-1": 270, "symmetry": "Au (∥ b)", "relative_intensity": 0, "raman_active": false, "kinetic_energy": "O 89%"}, {"frequency_cm-1": 275, "symmetry": "Ag", "relative_intensity": null, "raman_active": true, "kinetic_energy": "O 93%"}, {"frequency_cm-1": 281, "symmetry": "Bu (⊥ b)", "relative_intensity": 5, "raman_active": false, "kinetic_energy": "O 87%"}, {"frequency_cm-1": 281, "symmetry": "Ag", "relative_intensity": null, "raman_active": true, "kinetic_energy": "O 87%"}, {"frequency_cm-1": 283, "symmetry": "Bg", "relative_intensity": null, "raman_active": true, "kinetic_energy": "O 88%"}, {"frequency_cm-1": 285, "symmetry": "Bu (⊥ b)", "relative_intensity": 3, "raman_active": false, "kinetic_energy": "O 90%"}, {"frequency_cm-1": 288, "symmetry": "Bg", "relative_intensity": null, "raman_active": true, "kinetic_energy": "O 91%"}, {"frequency_cm-1": 288, "symmetry": "Au (∥ b)", "relative_intensity": 0, "raman_active": false, "kinetic_energy": "O 86%"}, {"frequency_cm-1": 303, "symmetry": "Ag", "relative_intensity": null, "raman_active": true, "kinetic_energy": "O 86%"}, {"frequency_cm-1": 306, "symmetry": "Au (∥ b)", "relative_intensity": 3, "raman_active": false, "kinetic_energy": "O 87%"}, {"frequency_cm-1": 309, "symmetry": "Bu (⊥ b)", "relative_intensity": 14, "raman_active": false, "kinetic_energy": "O 87%"}, {"frequency_cm-1": 322, "symmetry": "Bg", "relative_intensity": null, "raman_active": true, "kinetic_energy": "O 89%"}, {"frequency_cm-1": 326, "symmetry": "Bu (⊥ b)", "relative_intensity": 1, "raman_active": false, "kinetic_energy": "O 88%"}, {"frequency_cm-1": 333, "symmetry": "Bg", "relative_intensity": null, "raman_active": true, "kinetic_energy": "O 80%, B 15%"}, {"frequency_cm-1": 341, "symmetry": "Ag", "relative_intensity": null, "raman_active": true, "kinetic_energy": "O 91%"}, {"frequency_cm-1": 346, "symmetry": "Au (∥ b)", "relative_intensity": 0, "raman_active": false, "kinetic_energy": "O 93%"}, {"frequency_cm-1": 354, "symmetry": "Bg", "relative_intensity": null, "raman_active": true, "kinetic_energy": "O 93%"}, {"frequency_cm-1": 355, "symmetry": "Bu (⊥ b)", "relative_intensity": 0, "raman_active": false, "kinetic_energy": "O 94%"}, {"frequency_cm-1": 357, "symmetry": "Au (∥ b)", "relative_intensity": 0, "raman_active": false, "kinetic_energy": "O 91%"}, {"frequency_cm-1": 359, "symmetry": "Ag", "relative_intensity": null, "raman_active": true, "kinetic_energy": "O 90%"}, {"frequency_cm-1": 361, "symmetry": "Bu (⊥ b)", "relative_intensity": 3, "raman_active": false, "kinetic_energy": "O 93%"}, {"frequency_cm-1": 361, "symmetry": "Bg", "relative_intensity": null, "raman_active": true, "kinetic_energy": "O 91%"}, {"frequency_cm-1": 366, "symmetry": "Ag", "relative_intensity": null, "raman_active": true, "kinetic_energy": "O 90%"}, {"frequency_cm-1": 381, "symmetry": "Ag", "relative_intensity": null, "raman_active": true, "kinetic_energy": "O 90%"}, {"frequency_cm-1": 382, "symmetry": "Bg", "relative_intensity": null, "raman_active": true, "kinetic_energy": "O 93%"}, {"frequency_cm-1": 386, "symmetry": "Au (∥ b)", "relative_intensity": 0, "raman_active": false, "kinetic_energy": "O 86%"}, {"frequency_cm-1": 394, "symmetry": "Bu (⊥ b)", "relative_intensity": 0, "raman_active": false, "kinetic_energy": "O 92%"}, {"frequency_cm-1": 395, "symmetry": "Au (∥ b)", "relative_intensity": 0, "raman_active": false, "kinetic_energy": "O 86%"}, {"frequency_cm-1": 395, "symmetry": "Au (∥ b)", "relative_intensity": 0, "raman_active": false, "kinetic_energy": "O 92%"}, {"frequency_cm-1": 400, "symmetry": "Ag", "relative_intensity": null, "raman_active": true, "kinetic_energy": "O 92%"}, {"frequency_cm-1": 422, "symmetry": "Bu (⊥ b)", "relative_intensity": 3, "raman_active": false, "kinetic_energy": "O 88%"}, {"frequency_cm-1": 423, "symmetry": "Bg", "relative_intensity": null, "raman_active": true, "kinetic_energy": "O 89%"}, {"frequency_cm-1": 441, "symmetry": "Au (∥ b)", "relative_intensity": 8, "raman_active": false, "kinetic_energy": "O 94%"}, {"frequency_cm-1": 443, "symmetry": "Ag", "relative_intensity": null, "raman_active": true, "kinetic_energy": "O 92%"}, {"frequency_cm-1": 459, "symmetry": "Bg", "relative_intensity": null, "raman_active": true, "kinetic_energy": "O 95%"}, {"frequency_cm-1": 461, "symmetry": "Au (∥ b)", "relative_intensity": 0, "raman_active": false, "kinetic_energy": "O 91%"}, {"frequency_cm-1": 462, "symmetry": "Bu (⊥ b)", "relative_intensity": 6, "raman_active": false, "kinetic_energy": "O 96%"}, {"frequency_cm-1": 474, "symmetry": "Ag", "relative_intensity": null, "raman_active": true, "kinetic_energy": "O 93%"}, {"frequency_cm-1": 477, "symmetry": "Bu (⊥ b)", "relative_intensity": 8, "raman_active": false, "kinetic_energy": "O 83%, B 16%"}, {"frequency_cm-1": 485, "symmetry": "Bg", "relative_intensity": null, "raman_active": true, "kinetic_energy": "O 84%, B 16%"}, {"frequency_cm-1": 501, "symmetry": "Au (∥ b)", "relative_intensity": 1, "raman_active": false, "kinetic_energy": "O 91%"}, {"frequency_cm-1": 504, "symmetry": "Ag", "relative_intensity": null, "raman_active": true, "kinetic_energy": "O 92%"}, {"frequency_cm-1": 505, "symmetry": "Bg", "relative_intensity": null, "raman_active": true, "kinetic_energy": "O 86%"}, {"frequency_cm-1": 512, "symmetry": "Bu (⊥ b)", "relative_intensity": 5, "raman_active": false, "kinetic_energy": "O 88%"}, {"frequency_cm-1": 526, "symmetry": "Bg", "relative_intensity": null, "raman_active": true, "kinetic_energy": "O 86%"}, {"frequency_cm-1": 528, "symmetry": "Au (∥ b)", "relative_intensity": 2, "raman_active": false, "kinetic_energy": "O 85%"}, {"frequency_cm-1": 536, "symmetry": "Bu (⊥ b)", "relative_intensity": 10, "raman_active": false, "kinetic_energy": "O 87%"}, {"frequency_cm-1": 537, "symmetry": "Ag", "relative_intensity": null, "raman_active": true, "kinetic_energy": "O 86%"}, {"frequency_cm-1": 563, "symmetry": "Au (∥ b)", "relative_intensity": 0, "raman_active": false, "kinetic_energy": "O 89%"}, {"frequency_cm-1": 573, "symmetry": "Ag", "relative_intensity": null, "raman_active": true, "kinetic_energy": "O 91%"}, {"frequency_cm-1": 585, "symmetry": "Ag", "relative_intensity": null, "raman_active": true, "kinetic_energy": "O 90%"}, {"frequency_cm-1": 587, "symmetry": "Bg", "relative_intensity": null, "raman_active": true, "kinetic_energy": "O 87%"}, {"frequency_cm-1": 587, "symmetry": "Au (∥ b)", "relative_intensity": 0, "raman_active": false, "kinetic_energy": "O 90%"}, {"frequency_cm-1": 589, "symmetry": "Bu (⊥ b)", "relative_intensity": 3, "raman_active": false, "kinetic_energy": "O 84%, B 16%"}, {"frequency_cm-1": 593, "symmetry": "Bg", "relative_intensity": null, "raman_active": true, "kinetic_energy": "O 90%"}, {"frequency_cm-1": 597, "symmetry": "Bu (⊥ b)", "relative_intensity": 2, "raman_active": false, "kinetic_energy": "O 93%"}, {"frequency_cm-1": 605, "symmetry": "Bu (⊥ b)", "relative_intensity": 2, "raman_active": false, "kinetic_energy": "O 86%"}, {"frequency_cm-1": 609, "symmetry": "Au (∥ b)", "relative_intensity": 2, "raman_active": false, "kinetic_energy": "O 87%"}, {"frequency_cm-1": 609, "symmetry": "Bg", "relative_intensity": null, "raman_active": true, "kinetic_energy": "O 84%, B 16%"}, {"frequency_cm-1": 611, "symmetry": "Ag", "relative_intensity": null, "raman_active": true, "kinetic_energy": "O 89%"}, {"frequency_cm-1": 618, "symmetry": "Au (∥ b)", "relative_intensity": 2, "raman_active": false, "kinetic_energy": "O 82%, B 18%"}, {"frequency_cm-1": 620, "symmetry": "Bu (⊥ b)", "relative_intensity": 6, "raman_active": false, "kinetic_energy": "O 90%"}, {"frequency_cm-1": 620, "symmetry": "Bg", "relative_intensity": null, "raman_active": true, "kinetic_energy": "O 93%"}, {"frequency_cm-1": 621, "symmetry": "Ag", "relative_intensity": null, "raman_active": true, "kinetic_energy": "O 78%, B 22%"}, {"frequency_cm-1": 630, "symmetry": "Bu (⊥ b)", "relative_intensity": 4, "raman_active": false, "kinetic_energy": "O 90%"}, {"frequency_cm-1": 631, "symmetry": "Bg", "relative_intensity": null, "raman_active": true, "kinetic_energy": "O 91%"}, {"frequency_cm-1": 644, "symmetry": "Au (∥ b)", "relative_intensity": 0, "raman_active": false, "kinetic_energy": "O 80%, B 20%"}, {"frequency_cm-1": 647, "symmetry": "Ag", "relative_intensity": null, "raman_active": true, "kinetic_energy": "O 86%"}, {"frequency_cm-1": 659, "symmetry": "Ag", "relative_intensity": null, "raman_active": true, "kinetic_energy": "O 86%"}, {"frequency_cm-1": 660, "symmetry": "Au (∥ b)", "relative_intensity": 4, "raman_active": false, "kinetic_energy": "O 86%"}, {"frequency_cm-1": 669, "symmetry": "Bu (⊥ b)", "relative_intensity": 3, "raman_active": false, "kinetic_energy": "O 71%, B 29%"}, {"frequency_cm-1": 670, "symmetry": "Bg", "relative_intensity": null, "raman_active": true, "kinetic_energy": "O 80%, B 20%"}, {"frequency_cm-1": 677, "symmetry": "Au (∥ b)", "relative_intensity": 2, "raman_active": false, "kinetic_energy": "O 78%, B 22%"}, {"frequency_cm-1": 680, "symmetry": "Ag", "relative_intensity": null, "raman_active": true, "kinetic_energy": "O 79%, B 21%"}, {"frequency_cm-1": 681, "symmetry": "Bu (⊥ b)", "relative_intensity": 20, "raman_active": false, "kinetic_energy": "O 81%, B 18%"}, {"frequency_cm-1": 682, "symmetry": "Bg", "relative_intensity": null, "raman_active": true, "kinetic_energy": "O 80%, B 20%"}, {"frequency_cm-1": 702, "symmetry": "Bu (⊥ b)", "relative_intensity": 3, "raman_active": false, "kinetic_energy": "B 54%, O 46%"}, {"frequency_cm-1": 711, "symmetry": "Au (∥ b)", "relative_intensity": 3, "raman_active": false, "kinetic_energy": "O 60%, B 40%"}, {"frequency_cm-1": 713, "symmetry": "Ag", "relative_intensity": null, "raman_active": true, "kinetic_energy": "O 67%, B 32%", "motion": "stretches B–O"}, {"frequency_cm-1": 718, "symmetry": "Bg", "relative_intensity": null, "raman_active": true, "kinetic_energy": "O 64%, B 35%"}, {"frequency_cm-1": 725, "symmetry": "Bu (⊥ b)", "relative_intensity": 20, "raman_active": false, "kinetic_energy": "O 80%, B 20%"}, {"frequency_cm-1": 735, "symmetry": "Bg", "relative_intensity": null, "raman_active": true, "kinetic_energy": "O 61%, B 39%"}, {"frequency_cm-1": 749, "symmetry": "Au (∥ b)", "relative_intensity": 5, "raman_active": false, "kinetic_energy": "O 50%, B 49%"}, {"frequency_cm-1": 754, "symmetry": "Ag", "relative_intensity": null, "raman_active": true, "kinetic_energy": "B 57%, O 43%", "motion": "stretches B–O"}, {"frequency_cm-1": 754, "symmetry": "Bu (⊥ b)", "relative_intensity": 40, "raman_active": false, "kinetic_energy": "O 55%, B 45%", "motion": "stretches B–O"}, {"frequency_cm-1": 758, "symmetry": "Au (∥ b)", "relative_intensity": 7, "raman_active": false, "kinetic_energy": "O 69%, B 31%", "motion": "stretches B–O"}, {"frequency_cm-1": 759, "symmetry": "Bg", "relative_intensity": null, "raman_active": true, "kinetic_energy": "O 51%, B 49%", "motion": "stretches B–O"}, {"frequency_cm-1": 766, "symmetry": "Ag", "relative_intensity": null, "raman_active": true, "kinetic_energy": "O 65%, B 35%", "motion": "stretches B–O"}, {"frequency_cm-1": 789, "symmetry": "Au (∥ b)", "relative_intensity": 22, "raman_active": false, "kinetic_energy": "O 70%, B 30%", "motion": "stretches B–O"}, {"frequency_cm-1": 789, "symmetry": "Bu (⊥ b)", "relative_intensity": 34, "raman_active": false, "kinetic_energy": "O 66%, B 34%"}, {"frequency_cm-1": 790, "symmetry": "Ag", "relative_intensity": null, "raman_active": true, "kinetic_energy": "O 66%, B 34%", "motion": "stretches B–O"}, {"frequency_cm-1": 796, "symmetry": "Bg", "relative_intensity": null, "raman_active": true, "kinetic_energy": "O 66%, B 34%"}, {"frequency_cm-1": 805, "symmetry": "Au (∥ b)", "relative_intensity": 53, "raman_active": false, "kinetic_energy": "O 66%, B 34%", "motion": "stretches B–O"}, {"frequency_cm-1": 812, "symmetry": "Ag", "relative_intensity": null, "raman_active": true, "kinetic_energy": "O 56%, B 44%", "motion": "stretches B–O"}, {"frequency_cm-1": 820, "symmetry": "Bu (⊥ b)", "relative_intensity": 58, "raman_active": false, "kinetic_energy": "O 61%, B 39%", "motion": "stretches B–O"}, {"frequency_cm-1": 830, "symmetry": "Ag", "relative_intensity": null, "raman_active": true, "kinetic_energy": "B 65%, O 35%", "motion": "stretches B–O"}, {"frequency_cm-1": 831, "symmetry": "Au (∥ b)", "relative_intensity": 0, "raman_active": false, "kinetic_energy": "B 72%, O 28%", "motion": "stretches B–O"}, {"frequency_cm-1": 836, "symmetry": "Bg", "relative_intensity": null, "raman_active": true, "kinetic_energy": "O 61%, B 39%"}, {"frequency_cm-1": 839, "symmetry": "Bu (⊥ b)", "relative_intensity": 17, "raman_active": false, "kinetic_energy": "B 61%, O 38%", "motion": "stretches B–O"}, {"frequency_cm-1": 849, "symmetry": "Bg", "relative_intensity": null, "raman_active": true, "kinetic_energy": "B 62%, O 38%", "motion": "stretches B–O"}, {"frequency_cm-1": 880, "symmetry": "Au (∥ b)", "relative_intensity": 10, "raman_active": false, "kinetic_energy": "B 65%, O 35%", "motion": "stretches B–O"}, {"frequency_cm-1": 883, "symmetry": "Bu (⊥ b)", "relative_intensity": 100, "raman_active": false, "kinetic_energy": "B 76%, O 24%", "motion": "stretches B–O"}, {"frequency_cm-1": 884, "symmetry": "Ag", "relative_intensity": null, "raman_active": true, "kinetic_energy": "B 58%, O 42%", "motion": "stretches B–O"}, {"frequency_cm-1": 888, "symmetry": "Bg", "relative_intensity": null, "raman_active": true, "kinetic_energy": "B 75%, O 25%", "motion": "stretches B–O"}, {"frequency_cm-1": 913, "symmetry": "Ag", "relative_intensity": null, "raman_active": true, "kinetic_energy": "B 78%, O 21%", "motion": "stretches B–O"}, {"frequency_cm-1": 917, "symmetry": "Au (∥ b)", "relative_intensity": 50, "raman_active": false, "kinetic_energy": "B 77%, O 23%", "motion": "stretches B–O"}, {"frequency_cm-1": 924, "symmetry": "Bu (⊥ b)", "relative_intensity": 86, "raman_active": false, "kinetic_energy": "B 77%, O 23%", "motion": "stretches B–O"}, {"frequency_cm-1": 932, "symmetry": "Bg", "relative_intensity": null, "raman_active": true, "kinetic_energy": "B 58%, O 42%", "motion": "stretches B–O"}, {"frequency_cm-1": 937, "symmetry": "Au (∥ b)", "relative_intensity": 70, "raman_active": false, "kinetic_energy": "B 62%, O 38%", "motion": "stretches B–O"}, {"frequency_cm-1": 940, "symmetry": "Bu (⊥ b)", "relative_intensity": 4, "raman_active": false, "kinetic_energy": "B 70%, O 30%", "motion": "stretches B–O"}, {"frequency_cm-1": 943, "symmetry": "Ag", "relative_intensity": null, "raman_active": true, "kinetic_energy": "B 73%, O 27%", "motion": "stretches B–O"}, {"frequency_cm-1": 946, "symmetry": "Bg", "relative_intensity": null, "raman_active": true, "kinetic_energy": "B 69%, O 31%", "motion": "stretches B–O"}, {"frequency_cm-1": 948, "symmetry": "Bu (⊥ b)", "relative_intensity": 22, "raman_active": false, "kinetic_energy": "B 53%, O 47%", "motion": "stretches B–O"}, {"frequency_cm-1": 960, "symmetry": "Au (∥ b)", "relative_intensity": 6, "raman_active": false, "kinetic_energy": "B 53%, O 47%", "motion": "stretches B–O"}, {"frequency_cm-1": 963, "symmetry": "Ag", "relative_intensity": null, "raman_active": true, "kinetic_energy": "O 55%, B 45%", "motion": "stretches B–O"}, {"frequency_cm-1": 975, "symmetry": "Bg", "relative_intensity": null, "raman_active": true, "kinetic_energy": "B 60%, O 40%", "motion": "stretches B–O"}, {"frequency_cm-1": 981, "symmetry": "Au (∥ b)", "relative_intensity": 72, "raman_active": false, "kinetic_energy": "O 56%, B 44%", "motion": "stretches B–O"}, {"frequency_cm-1": 981, "symmetry": "Ag", "relative_intensity": null, "raman_active": true, "kinetic_energy": "B 53%, O 47%", "motion": "stretches B–O"}, {"frequency_cm-1": 1008, "symmetry": "Bu (⊥ b)", "relative_intensity": 20, "raman_active": false, "kinetic_energy": "O 74%, B 26%", "motion": "stretches B–O"}, {"frequency_cm-1": 1019, "symmetry": "Bu (⊥ b)", "relative_intensity": 11, "raman_active": false, "kinetic_energy": "B 63%, O 37%", "motion": "stretches B–O"}, {"frequency_cm-1": 1024, "symmetry": "Bg", "relative_intensity": null, "raman_active": true, "kinetic_energy": "B 53%, O 47%", "motion": "stretches B–O"}, {"frequency_cm-1": 1029, "symmetry": "Bg", "relative_intensity": null, "raman_active": true, "kinetic_energy": "O 52%, B 48%", "motion": "stretches B–O"}, {"frequency_cm-1": 1031, "symmetry": "Ag", "relative_intensity": null, "raman_active": true, "kinetic_energy": "B 60%, O 40%", "motion": "stretches B–O"}, {"frequency_cm-1": 1035, "symmetry": "Au (∥ b)", "relative_intensity": 0, "raman_active": false, "kinetic_energy": "B 53%, O 47%", "motion": "stretches B–O"}, {"frequency_cm-1": 1051, "symmetry": "Bu (⊥ b)", "relative_intensity": 56, "raman_active": false, "kinetic_energy": "B 60%, O 40%", "motion": "stretches B–O"}, {"frequency_cm-1": 1054, "symmetry": "Au (∥ b)", "relative_intensity": 4, "raman_active": false, "kinetic_energy": "B 66%, O 34%", "motion": "stretches B–O"}, {"frequency_cm-1": 1065, "symmetry": "Ag", "relative_intensity": null, "raman_active": true, "kinetic_energy": "B 55%, O 45%", "motion": "stretches B–O"}, {"frequency_cm-1": 1083, "symmetry": "Bg", "relative_intensity": null, "raman_active": true, "kinetic_energy": "B 60%, O 40%", "motion": "stretches B–O"}, {"frequency_cm-1": 1083, "symmetry": "Bg", "relative_intensity": null, "raman_active": true, "kinetic_energy": "B 78%, O 22%", "motion": "stretches B–O"}, {"frequency_cm-1": 1088, "symmetry": "Bu (⊥ b)", "relative_intensity": 37, "raman_active": false, "kinetic_energy": "B 80%, O 20%", "motion": "stretches B–O"}, {"frequency_cm-1": 1097, "symmetry": "Au (∥ b)", "relative_intensity": 5, "raman_active": false, "kinetic_energy": "B 78%, O 22%", "motion": "stretches B–O"}, {"frequency_cm-1": 1103, "symmetry": "Ag", "relative_intensity": null, "raman_active": true, "kinetic_energy": "B 77%, O 23%", "motion": "stretches B–O"}, {"frequency_cm-1": 1251, "symmetry": "Ag", "relative_intensity": null, "raman_active": true, "kinetic_energy": "B 69%, O 31%", "motion": "stretches B–O"}, {"frequency_cm-1": 1252, "symmetry": "Bg", "relative_intensity": null, "raman_active": true, "kinetic_energy": "B 71%, O 28%", "motion": "stretches B–O"}, {"frequency_cm-1": 1266, "symmetry": "Bu (⊥ b)", "relative_intensity": 33, "raman_active": false, "kinetic_energy": "B 72%, O 28%", "motion": "stretches B–O"}, {"frequency_cm-1": 1267, "symmetry": "Au (∥ b)", "relative_intensity": 4, "raman_active": false, "kinetic_energy": "B 70%, O 30%", "motion": "stretches B–O"}, {"frequency_cm-1": 1328, "symmetry": "Ag", "relative_intensity": null, "raman_active": true, "kinetic_energy": "B 73%, O 27%", "motion": "stretches B–O"}, {"frequency_cm-1": 1339, "symmetry": "Bg", "relative_intensity": null, "raman_active": true, "kinetic_energy": "B 72%, O 28%", "motion": "stretches B–O"}, {"frequency_cm-1": 1354, "symmetry": "Au (∥ b)", "relative_intensity": 62, "raman_active": false, "kinetic_energy": "B 74%, O 26%", "motion": "stretches B–O"}, {"frequency_cm-1": 1364, "symmetry": "Bu (⊥ b)", "relative_intensity": 64, "raman_active": false, "kinetic_energy": "B 73%, O 27%", "motion": "stretches B–O"}]}, "structure": {"cell": {"a": 10.173, "b": 6.392, "c": 12.491, "beta": 102.99}, "sites": [["Ba", "4e", 0.1276, 0.0936, 0.3765], ["Bi", "4e", 0.273, 0.6493, 0.6283], ["Bi", "4e", 0.4834, 0.178, 0.6169], ["B", "4e", 0.0063, 0.1094, 0.1048], ["B", "4e", 0.1971, 0.1292, 0.659], ["B", "4e", 0.2166, 0.5842, 0.3276], ["B", "4e", 0.3879, 0.2049, 0.8297], ["O", "4e", 0.0556, 0.5818, 0.6374], ["O", "4e", 0.0889, 0.2353, 0.5766], ["O", "4e", 0.1264, 0.6641, 0.3996], ["O", "4e", 0.1323, 0.0083, 0.73], ["O", "4e", 0.2733, 0.5024, 0.0966], ["O", "4e", 0.2874, 0.7272, 0.7982], ["O", "4e", 0.2889, 0.2124, 0.2257], ["O", "4e", 0.313, 0.0653, 0.8885], ["O", "4e", 0.4385, 0.124, 0.4054], ["O", "4e", 0.4959, 0.0965, 0.7901]], "relaxed_in": "r²SCAN", "starting_structure": "a calculated one from the Materials Project"}, "ground_state": {"method": "r²SCAN", "program": "dft", "energy_above_hull_meV_per_atom": 0, "magnetic_order": "none"}, "notes_on_the_results": {"notes": ["The second strongest line, at 924 cm⁻¹, is 86% as strong as the strongest, so a small error could make them change places.", "The Born charges, as means over directions and each element's atoms, are 2.88 for Ba, 4.02 for Bi, 2.47 for B and −2.08 for O. A line's dipole needn't follow from the mean Born charges, since their principal values run from 3.05 to 4.95 for Bi, from 0.85 to 3.57 for B and from −3.19 to −1.05 for O.", "The remaining notes are on the crystal's structure and ground state.", "The ground state's band edges weren't searched for again with spin–orbit coupling, so its gap with that may be too wide.", "Without spin–orbit coupling, a wide gap in r²SCAN of an oxide of Bi is typically within about 10% of the measured edge of absorption."]}, "run_times": {"this_property": ["r²SCAN DFPT Γ-point phonons, permittivity and Born charges with their ground state (68 atoms, 18 k-points, further k-points of its own for the field's response): 7.0 min on 16 vCPUs (AMD EPYC)."]}}